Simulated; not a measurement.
{"formula": "RbTl2UI8", "space_group": "P-1", "property": "altermagnetism and spin splitting", "method": {"name": "r²SCAN+U (U = 1 eV on uranium)", "program": "dft", "known_error": "Its classing of a given order agreed with a second analysis for all 137 antiferromagnets in our tests, so it is as sure as the calculated order and structure."}, "notes": ["The values leave out spin–orbit coupling.", "The remaining notes are on the crystal's structure and ground state.", "The moments on uranium are the spins alone, without the orbital moment, which opposes the spin and is usually as large or larger. The real moments on uranium, and their order, may be quite different, or they may vanish.", "In our tests on UO₂, CeO₂ and CeF₃, the gap in r²SCAN+U was about 1 to 3 eV too narrow (against the measured gaps in Chen and Kaltsoyannis, J. Phys. Chem. C 126, 11426, 2022; Lukens et al., Chemical Science, 2023; and Itoh et al., Journal of Luminescence, 2009).", "r²SCAN+U can choose the wrong magnetic order, or give one to a crystal that really has none."], "caution": "The crystal's structure or ground state is in some doubt; see the notes after the results.", "structure": {"cell": {"a": 7.706, "b": 7.84, "c": 9.996, "alpha": 94.7, "beta": 106.86, "gamma": 92.63}, "sites": [["Rb", "1a", 0, 0, 0], ["Tl", "2i", 0.4021, 0.4884, 0.7485], ["U", "1b", 0, 0, 0.5], ["I", "2i", 0.1178, 0.6806, 0.3968], ["I", "2i", 0.2376, 0.1906, 0.3691], ["I", "2i", 0.3081, 0.0232, 0.7613], ["I", "2i", 0.2491, 0.6073, 0.0041]], "relaxed_in": "r²SCAN+U (U = 1 eV on uranium)", "starting_structure": "a calculated one from the Alexandria database"}, "values": {"is_altermagnet": false, "largest_spin_moment_within_a_sphere_μB": 1.61}, "ground_state": {"method": "r²SCAN+U", "program": "dft", "energy_above_hull_meV_per_atom": 83, "magnetic_order": "antiferromagnetic"}, "notes_on_the_results": {"notes": ["In the calculated order, spins are opposed in all of the U–U pairs at 7.71 Å and in all at 7.84 Å. The real crystal's pattern can be another.", "It isn't an altermagnet, since a translation takes one spin's atoms to the other's, which makes the two spins' bands the same at every k-point. None of the orders that were searched is one.", "The remaining notes are on the crystal's structure and ground state.", "The crystal's relaxation moved far from the starting structure.", "The ground state's band edges weren't searched for again with spin–orbit coupling, so its gap with that may be too wide."]}}